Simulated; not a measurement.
{"formula": "CuZrVS4", "space_group": "Imma", "property": "magnetic moments under pressure", "method": {"name": "r²SCAN, from cells of slightly less and more volume with the shape and atoms relaxed, at 0 K", "program": "dft", "known_error": "In our tests of r²SCAN on three strongly magnetic metals, the net moment's fall with pressure was within 12% of the measured one in two of them, but three times too small in YFe₂, and in 29 crystals whose d ln m/d ln V was 1 or more, another meta-GGA found no magnetic order in half, and typically differed by a factor of two in the rest."}, "notes": ["The remaining notes are on the crystal's structure and ground state.", "Without a U, r²SCAN can turn an insulating sulfide or selenide with moments into a metal, as r²SCAN did GaV₄S₈ in our tests, though most such metals had no gap in HSE06 either.", "r²SCAN can give a metal moments that are too large, or that the real one lacks, and can choose the wrong order."], "values": {"log_moment_slope_with_log_volume": 0.52, "hydrostatic_bulk_modulus_GPa": 90.8}, "structure": {"cell": {"a": 7.256, "b": 7.287, "c": 9.975}, "sites": [["Cu", "4e", 0, 0.25, 0.633], ["Zr", "4a", 0, 0, 0], ["V", "4c", 0.25, 0.25, 0.25], ["S", "8h", 0, 0.0215, 0.2549], ["S", "8i", 0.2476, 0.25, 0.0042]], "relaxed_in": "r²SCAN", "starting_structure": "a calculated one from the Alexandria database"}, "ground_state": {"method": "r²SCAN", "program": "dft", "energy_above_hull_meV_per_atom": 8, "magnetic_order": "ferromagnetic"}, "notes_on_the_results": {"notes": ["With 2% less and more volume (steps of 0.02 in ln V), and the shape and atoms relaxed, in the same magnetic order, the pressure changes by +1.90 and −1.73 GPa, which is a bulk modulus of 90.8 GPa. Each 1% of volume changes a by 0.30%, b by 0.30% and c by 0.40%.", "The integral of the spin density's size, which is 0.38 μB per atom, changes by −1.04% when squeezed and by +1.04% when stretched, so d ln m/d ln V is 0.52. The net moment changes by −0.002 and +0.001 μB per formula unit."]}, "run_times": {"this_property": ["r²SCAN relaxation in a fixed cell, 6 runs (14 atoms, 7×7×7 k-mesh, spin-polarised): from 24 s (2 steps) to 1.9 min (4 steps) on 16 vCPUs, summing to 4.9 min."]}}